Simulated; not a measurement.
{"formula": "BaMg11Al", "space_group": "C2/m", "property": "orbital make-up of the electronic states", "method": {"name": "r²SCAN, with Löwdin's projections of the states", "program": "our DFT code", "known_error": "In our tests on 61 crystals, our DFT code and VASP agreed within 0.05 eV on a centre and 1 point on a share nine times in ten, but another choice of orbitals often changes a share by 10 to 60% of itself, and typically moves a centre by 0.1 eV, or by 0.3 for an early metal's d and 0.7 for a metal's p."}, "notes": ["Our DFT code projects the states on free atoms' orbitals, made orthogonal by Löwdin's method, and our own script averages over energy, so counts and shares are approximate.", "A shell's centre is the mean energy of the middle 80% of its filled states, over all its element's atoms, and its marks are the means around their 10% and 90% points. Its count includes its share of the bonds, so a formally empty shell has one too.", "Energies are from the Fermi level, and states are counted down to −17 eV. A shell may have gaps between its marks, so its centre is a mean and needn't be a level. Weight in a distant band can pull a mark far out, and the centre too.", "Densities of states are of both spins, and are converged to about 5%, except beside narrow peaks and in dips. Those at the Fermi level are averaged over about 0.1 eV, so beside a steep edge they take in its tail.", "The empty d shell of Ba is projected on for the shares, and not for the counts.", "The d shell of Ba is wide enough to take in part of the neighbours' states, so its weight at the Fermi level can be too high.", "These states are calculated without spin–orbit coupling, which would split Ba 5p."], "caution": "Some of these results are doubtful; see the notes after them.", "structure": {"cell": {"a": 5.852, "b": 14.786, "c": 7.937, "beta": 111.15}, "sites": [["Ba", "2a", 0, 0, 0], ["Mg", "2c", 0, 0, 0.5], ["Mg", "4e", 0.25, 0.25, 0], ["Mg", "8j", 0.1073, 0.3907, 0.2259], ["Mg", "8j", 0.1794, 0.1763, 0.3592], ["Al", "2d", 0, 0.5, 0.5]], "relaxed_in": "r²SCAN", "starting_structure": "a calculated one from the Alexandria database"}, "values": {"filled_shells": {"Ba 5p": {"electrons_per_atom": 6.0, "centre_eV": -13.64, "lower_mark_eV": -13.7, "upper_mark_eV": -13.6}, "Al 3p": {"electrons_per_atom": 3.7, "centre_eV": -2.35, "lower_mark_eV": -4.6, "upper_mark_eV": -0.6}}, "states_at_the_fermi_level_per_eV_per_atom": 0.4, "mean_states_per_eV_per_atom_in_ranges_from_the_fermi_level": {"−1.5 to 0 eV": 0.45, "−0.3 to 0 eV": 0.42, "0 to 0.3 eV": 0.37, "0 to 1.5 eV": 0.41}, "shares_at_the_fermi_level_percent": {"Ba 5d": 20, "Al 3p": 9, "the rest": 71}, "states_at_the_fermi_level_per_eV_per_atom_of_its_element": {"Ba 5d": 1.04, "Al 3p": 0.47}}, "ground_state": {"method": "r²SCAN", "program": "our DFT code", "energy_above_hull_meV_per_atom": 11, "magnetic_order": "none"}, "notes_on_the_results": {"notes": ["Within 1.5 eV of the Fermi level the density of states, per eV and atom and averaged over about 0.1 eV, is highest (0.58) at the upper end of that range. Within 1.5 eV of the Fermi level it is lowest (0.33) at +0.45 eV.", "The rest of the states lies in shells that aren't named, such as most elements' outer s, or in no orbital, as between the atoms. At the Fermi level it is so large that the named shells are a poor description. Most metals' empty p shells aren't projected on, so their neighbours' counts and shares take in part of that weight."]}, "run_times": {"this_property": ["Our DFT code, r²SCAN single point with density of states, 2 runs (13 atoms, 245 k-points, 1,521-point k-mesh for the density of states): 49 to 50 s each on 16 vCPUs (AMD EPYC).", "Of these, the runs added for the analysis of the shells (methods run: r²SCAN) used 13 vCPU-minutes.", "Of these, the runs added for the analysis of the Fermi level (methods run: r²SCAN) used 13 vCPU-minutes.", "A calculation may also rest on runs that weren't added for it."]}}